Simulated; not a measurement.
{"formula": "Zr3NiC", "space_group": "Cmcm", "property": "Bader charges", "method": {"name": "r²SCAN, with Bader's analysis of the density", "program": "our DFT code", "known_error": "In our tests on over 100 crystals, our DFT code's and VASP's mean charges of an element differed by 0.01 e in the median, and by about 0.3 e at most, in perchlorates, where our DFT code's match a calculation with all the electrons."}, "notes": ["Sites are numbered by element in the order of the structure's list, and are given only where an element's atoms differ by 0.05 e or more.", "A Bader charge is not an oxidation state: in a salt it's usually smaller, and in an alloy it also counts how the atoms share the space.", "Our own script averages the atoms' charges, and gives any maximum of the density on a bond between two like atoms of a non-metal or metalloid to those atoms.", "Electrons between the atoms, as in an electride, count as an atom's unless the density has a maximum there."], "structure": {"cell": {"a": 3.326, "b": 11.308, "c": 8.907}, "sites": [["Zr", "4c", 0, 0.0681, 0.25], ["Zr", "8f", 0, 0.3693, 0.0651], ["Ni", "4c", 0, 0.7502, 0.25], ["C", "4a", 0, 0, 0]], "relaxed_in": "r²SCAN", "starting_structure": "a calculated one, made by putting other elements into a structure from the Materials Project or the Crystallography Open Database and relaxing it with the learned potential PET-OMat"}, "values": {"mean_charges_e": {"Zr": 1.38, "Ni": -1.95, "C": -2.21}, "charges_of_unlike_sites_e": {"Zr1": 1.28, "Zr2": 1.43}, "mean_basin_volumes_Å3": {"Zr": 15.4, "Ni": 22.6, "C": 14.8}}, "ground_state": {"method": "r²SCAN", "program": "our DFT code", "energy_above_hull_meV_per_atom": 24, "magnetic_order": "none"}, "run_times": {"this_property": ["Our DFT code, r²SCAN single point with Bader charges (10 atoms, 576 k-points): 41 s on 4 vCPUs (AMD EPYC)."]}}